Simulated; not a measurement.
{"formula": "YAgSnTe3", "space_group": "Cmcm", "property": "band gap", "method": {"name": "HSE06, without phonons or spin–orbit coupling, but for the values that name the coupling", "program": "dft", "known_error": "In our tests on 80 compounds of Cu or Ag, HSE06 missed the measured gap by 0.35 eV on average, and was usually too narrow."}, "notes": ["HSE06's band edges were sought on its k-mesh, at points where the ground state's bands lie at or near their edges, and where its own levels pointed to a narrower gap. So a place that symmetry doesn't fix is usually taken from those bands, and is only rough.", "The change that spin–orbit coupling makes to the gap is from HSE06 made self-consistent with it.", "Coordinates of k are in the reciprocal axes of the conventional cell."], "values": {"band_gap_eV": 0.67, "gap_type": "indirect", "valence_top_at": "near k = (0.14, 0, 0.01)", "conduction_bottom_at": "zone-boundary point k = (0.5, 0.5, 0)", "least_direct_gap_eV": 1.46, "least_direct_gap_at": "zone-boundary point k = (0.5, 0.5, 0)", "band_gap_with_spin_orbit_eV": 0.55, "least_direct_gap_with_spin_orbit_eV": 1.38}, "structure": {"cell": {"a": 4.31, "b": 14.525, "c": 11.168}, "sites": [["Ag", "4c", 0, 0.4746, 0.25], ["Y", "4a", 0, 0, 0], ["Sn", "4c", 0, 0.7681, 0.25], ["Te", "4c", 0, 0.098, 0.25], ["Te", "8f", 0, 0.3532, 0.0584]], "relaxed_in": "r²SCAN+rVV10", "starting_structure": "a calculated one from the Open Quantum Materials Database"}, "ground_state": {"method": "r²SCAN+rVV10", "program": "dft", "energy_above_hull_meV_per_atom": 54, "band_gap_eV": 0.41, "band_gap_with_spin_orbit_eV": 0.31, "magnetic_order": "none"}, "run_times": {"this_property": ["HSE06 single point with band energies, 2 runs (12 atoms): 32 s (12 k-points, bands at 2 k-points) and 69 s (81 k-points, bands at 7 k-points) on 16 vCPUs (Intel Xeon).", "HSE06 single point (12 atoms, 81 k-points): 45 s on 16 vCPUs (Intel Xeon).", "HSE06+SOC single point with band energies (12 atoms, 12 k-points, bands at 2 k-points): 1.9 min on 32 vCPUs (Intel Xeon).", "Together these used 99 vCPU-minutes."]}}